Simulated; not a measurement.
{"material": "amorphous Hf₀.₉Ga₀.₁O₁.₄₂N₀.₃₅ on GaP", "family": "amorphous insulators on silicon, germanium and other cubic channels", "design": {"channel": "GaP", "host": "Hf", "guest": "Ga", "share": 0.1, "nitrogen": 0.2}, "what": "one periodic stack of amorphous Hf₀.₉Ga₀.₁O₁.₄₂N₀.₃₅ and GaP(001), with two interfaces", "formula": "Ga52Hf39N18O69P40", "method": "A stack is periodic, with two abrupt interfaces on GaP(001), and has no native oxide, interlayer, hydrogen or fixed charge. Both of the channel's faces end in Ga. The insulator has just enough extra anions to take the electrons of the faces' cut bonds. The insulator was melted and quenched between the faces by the learned potential PET-MAD, with every mass set to 25 u, under restraints that keep the channel whole, its back bonds free of anions, the anions apart and the film unpolarised. Then r²SCAN relaxed it for up to about eight steps at one k-point, with the channel's inner planes held, and lined up the two sides by the potentials at their atoms. The insulator's edges are medians over 6 cells of the glass alone, which PET-MAD quenched and r²SCAN relaxed. They are from PBE0 with 1/ε∞ of exact exchange, in one snapshot of PET-MAD's zero-point and 300 K vibrations. The channel's edges are HSE06's at r²SCAN's lattice, with the valence edge raised as spin–orbit coupling raises r²SCAN's. The code is our DFT code, but for the channel's lattice and spin–orbit shift and the glass's ε∞, which are VASP's.", "check_against_measurements": {"summary": "This method failed its check, against internal photoemission from one group on 12 channels and photoemission from seven groups on silicon. Between channels, a change in the insulator's conduction edge over the channel's valence edge was 0.68 eV off (root mean square), where 0.5 was allowed and predicting no change gives 0.70. A change of insulator was 0.69 eV off for electrons, against 0.64, and 0.87 for holes, against 0.92. Without silica, both were about twice as far off as predicting no change. Against internal photoemission, the conduction edges of insulators other than silica lay 0.5 eV too low on silicon, on average, and 0.5 eV too high on germanium. Barriers for holes were 0.7 eV too high on average, and Al₂O₃'s and HfO₂'s on silicon 0.9 to 2.3 eV too high. Nine of the alloy channels weren't compared, SiGe among them. The channel's gap, which the barrier for electrons subtracts, is unchecked, as are the density, the permittivity and the bonds.", "properties": {}}, "caveats": ["The potential feels no long-range field, and it sets where the ions near the interface end up, and so the interface's dipole. Melting eight pairs again in r²SCAN moved their mean barriers by up to 0.7 eV, and the standard errors leave that out.", "A stack has a gap if r²SCAN gives it over 0.3 eV at its one k-point. The others are averaged in, and the mean is unsound if they are the majority.", "By our own rule, a cell is partly crystallised if its cations' strongest Bragg peak is over half a perfect crystal's. Glassy ones have 0.15 to 0.4 of it, and some lie between.", "The hybrid's gaps of these glasses can miss those of real films by about 2 eV either way. Silica's is 9.9 eV against a measured 8.9 (Afanas'ev and Stesmans, 2000)."], "this_stack": {"electron_barrier_ev": 0.602, "hole_barrier_ev": 1.907, "r2scan_gap_at_one_k_point_ev": 1.931}, "mean_of_all_stacks": {"electron_barrier_ev": 0.871, "hole_barrier_ev": 1.639, "percent_with_a_gap": 100.0}, "partly_crystallised": false, "strongest_bragg_peak_of_the_cations": 0.473, "mean_atom_of_the_channel_faces": {"bonds_to_insulator_anions": 2.125, "bonds_to_insulator_cations": 0.062, "bonds_along_the_face": 0.0, "share_with_under_four_bonds": 0.0}, "largest_force_left_ev_angstrom": 0.138, "quench_ps": 13.8, "structure_from_learned_potential": {"lattice_angstrom": [[10.9, 0.0, 0.0], [0.0, 10.9, 0.0], [0.0, 0.0, 29.744]], "sites_fractional": [["Ga", 0.9578, 0.9739, 0.4571], ["Ga", 0.2725, 0.2966, 0.456], ["Ga", 0.9971, 0.4797, 0.4587], ["Ga", 0.2106, 0.6953, 0.4668], ["Ga", 0.5214, 0.0279, 0.4693], ["Ga", 0.7542, 0.2444, 0.462], ["Ga", 0.5056, 0.5235, 0.454], ["Ga", 0.7308, 0.7477, 0.4557], ["P", 0.1244, 0.3774, 0.4071], ["P", 0.3778, 0.1322, 0.4209], ["P", 0.1187, 0.8671, 0.4178], ["P", 0.3634, 0.6307, 0.4108], ["P", 0.628, 0.3761, 0.4166], ["P", 0.8681, 0.1241, 0.4103], ["P", 0.6171, 0.889, 0.4133], ["P", 0.8729, 0.6218, 0.4163], ["Ga", 0.9987, 0.2465, 0.3654], ["Ga", 0.246, 0.998, 0.3709], ["Ga", 0.9985, 0.7481, 0.3681], ["Ga", 0.2506, 0.503, 0.364], ["Ga", 0.5018, 0.2504, 0.3692], ["Ga", 0.7458, 0.9988, 0.3653], ["Ga", 0.4964, 0.7558, 0.3679], ["Ga", 0.7505, 0.4996, 0.3681], ["P", 0.125, 0.125, 0.3207], ["P", 0.375, 0.375, 0.3207], ["P", 0.125, 0.625, 0.3207], ["P", 0.375, 0.875, 0.3207], ["P", 0.625, 0.125, 0.3207], ["P", 0.875, 0.375, 0.3207], ["P", 0.625, 0.625, 0.3207], ["P", 0.875, 0.875, 0.3207], ["Ga", 0.0, 0.0, 0.2748], ["Ga", 0.25, 0.25, 0.2748], ["Ga", 0.0, 0.5, 0.2748], ["Ga", 0.25, 0.75, 0.2748], ["Ga", 0.5, 0.0, 0.2748], ["Ga", 0.75, 0.25, 0.2748], ["Ga", 0.5, 0.5, 0.2748], ["Ga", 0.75, 0.75, 0.2748], ["P", 0.125, 0.375, 0.229], ["P", 0.375, 0.125, 0.229], ["P", 0.125, 0.875, 0.229], ["P", 0.375, 0.625, 0.229], ["P", 0.625, 0.375, 0.229], ["P", 0.875, 0.125, 0.229], ["P", 0.625, 0.875, 0.229], ["P", 0.875, 0.625, 0.229], ["Ga", 0.0, 0.25, 0.1832], ["Ga", 0.25, 0.0, 0.1832], ["Ga", 0.0, 0.75, 0.1832], ["Ga", 0.25, 0.5, 0.1832], ["Ga", 0.5, 0.25, 0.1832], ["Ga", 0.75, 0.0, 0.1832], ["Ga", 0.5, 0.75, 0.1832], ["Ga", 0.75, 0.5, 0.1832], ["P", 0.125, 0.125, 0.1374], ["P", 0.375, 0.375, 0.1374], ["P", 0.125, 0.625, 0.1374], ["P", 0.375, 0.875, 0.1374], ["P", 0.625, 0.125, 0.1374], ["P", 0.875, 0.375, 0.1374], ["P", 0.625, 0.625, 0.1374], ["P", 0.875, 0.875, 0.1374], ["Ga", 0.0, 0.0049, 0.0928], ["Ga", 0.2527, 0.2434, 0.0904], ["Ga", 0.9992, 0.5049, 0.0929], ["Ga", 0.2543, 0.7414, 0.0902], ["Ga", 0.4999, 0.9974, 0.0919], ["Ga", 0.7485, 0.2532, 0.0902], ["Ga", 0.5022, 0.4994, 0.0895], ["Ga", 0.7495, 0.7493, 0.0906], ["P", 0.1257, 0.3807, 0.0498], ["P", 0.374, 0.107, 0.0413], ["P", 0.1348, 0.8805, 0.0488], ["P", 0.3778, 0.6152, 0.0399], ["P", 0.6322, 0.3868, 0.0405], ["P", 0.8661, 0.1168, 0.0484], ["P", 0.6179, 0.8702, 0.0467], ["P", 0.8801, 0.626, 0.0424], ["Ga", 0.9844, 0.2609, 0.0118], ["Ga", 0.2734, 0.9387, 0.992], ["Ga", 0.9819, 0.7936, 0.0062], ["Ga", 0.2768, 0.4549, 0.9993], ["Ga", 0.5145, 0.2354, 0.0047], ["Ga", 0.7392, 0.9856, 0.998], ["Ga", 0.5013, 0.7513, 0.9949], ["Ga", 0.7537, 0.5231, 0.9873], ["O", 0.4172, 0.4166, 0.8863], ["O", 0.2857, 0.348, 0.5861], ["N", 0.352, 0.1674, 0.7294], ["O", 0.8836, 0.6993, 0.5673], ["O", 0.1073, 0.3327, 0.742], ["O", 0.3326, 0.671, 0.5212], ["Hf", 0.0565, 0.6804, 0.555], ["O", 0.3781, 0.4207, 0.486], ["N", 0.1164, 0.0615, 0.6517], ["O", 0.3363, 0.6385, 0.8719], ["Hf", 0.4649, 0.239, 0.6723], ["N", 0.2188, 0.6187, 0.6838], ["N", 0.6494, 0.135, 0.5046], ["O", 0.8601, 0.9575, 0.6024], ["O", 0.3784, 0.8792, 0.6789], ["O", 0.6357, 0.6609, 0.9701], ["O", 0.1299, 0.8113, 0.5113], ["Hf", 0.5278, 0.9928, 0.9037], ["O", 0.1467, 0.3008, 0.6565], ["Hf", 0.2572, 0.0172, 0.7008], ["N", 0.3893, 0.847, 0.9575], ["N", 0.4093, 0.9001, 0.861], ["O", 0.1312, 0.5359, 0.5873], ["O", 0.7951, 0.2251, 0.5693], ["Hf", 0.0156, 0.2348, 0.8497], ["O", 0.6531, 0.1388, 0.9756], ["N", 0.6301, 0.4102, 0.8254], ["Hf", 0.5282, 0.2742, 0.8704], ["O", 0.5818, 0.2919, 0.7324], ["Hf", 0.9981, 0.7152, 0.8362], ["O", 0.0355, 0.2418, 0.5785], ["Hf", 0.0387, 0.1998, 0.6963], ["O", 0.5281, 0.9249, 0.7596], ["N", 0.878, 0.9017, 0.9726], ["Hf", 0.531, 0.1138, 0.7573], ["Hf", 0.311, 0.7296, 0.6402], ["O", 0.2382, 0.8822, 0.7573], ["N", 0.3644, 0.1131, 0.6367], ["O", 0.8858, 0.5633, 0.8243], ["O", 0.4252, 0.1487, 0.9125], ["Hf", 0.7796, 0.0013, 0.5397], ["O", 0.0856, 0.5913, 0.8799], ["O", 0.1701, 0.3036, 0.507], ["O", 0.9052, 0.0944, 0.9015], ["O", 0.7246, 0.7289, 0.734], ["O", 0.6317, 0.064, 0.5944], ["Hf", 0.2561, 0.4754, 0.5358], ["O", 0.0737, 0.836, 0.6944], ["Hf", 0.5661, 0.786, 0.7103], ["Hf", 0.4933, 0.9748, 0.6295], ["Hf", 0.8565, 0.5465, 0.679], ["N", 0.1559, 0.8068, 0.6001], ["O", 0.3577, 0.5732, 0.6035], ["Hf", 0.2724, 0.2741, 0.7839], ["O", 0.1758, 0.2853, 0.8933], ["N", 0.0766, 0.7601, 0.9499], ["Hf", 0.234, 0.466, 0.8732], ["N", 0.5851, 0.0918, 0.6856], ["Hf", 0.7485, 0.0437, 0.6564], ["O", 0.195, 0.4926, 0.9457], ["Hf", 0.5135, 0.7438, 0.5303], ["Hf", 0.0236, 0.9015, 0.6357], ["Hf", 0.5257, 0.5167, 0.6298], ["Hf", 0.8877, 0.8048, 0.7242], ["Hf", 0.2883, 0.8068, 0.8972], ["O", 0.6468, 0.8976, 0.9403], ["O", 0.8914, 0.3356, 0.8865], ["Ga", 0.0114, 0.2346, 0.5172], ["O", 0.3392, 0.4389, 0.8078], ["Hf", 0.0004, 0.9253, 0.9223], ["O", 0.8617, 0.3419, 0.9781], ["Hf", 0.7355, 0.7408, 0.6062], ["Hf", 0.2279, 0.4628, 0.643], ["Hf", 0.1096, 0.9739, 0.7982], ["Hf", 0.9984, 0.463, 0.7757], ["Hf", 0.2484, 0.1892, 0.9418], ["O", 0.6375, 0.628, 0.8733], ["N", 0.8376, 0.5823, 0.93], ["O", 0.1049, 0.0753, 0.7391], ["O", 0.1258, 0.8598, 0.8594], ["Hf", 0.2664, 0.8912, 0.5449], ["O", 0.9494, 0.074, 0.5107], ["O", 0.0969, 0.1897, 0.9749], ["O", 0.1208, 0.6124, 0.7935], ["N", 0.111, 0.5672, 0.4969], ["O", 0.9551, 0.0686, 0.8205], ["O", 0.4085, 0.8432, 0.5901], ["Ga", 0.5101, 0.8422, 0.8152], ["O", 0.478, 0.6602, 0.6734], ["O", 0.4309, 0.9121, 0.5056], ["O", 0.194, 0.9956, 0.9356], ["O", 0.9782, 0.6166, 0.7267], ["O", 0.3605, 0.3129, 0.9781], ["O", 0.6675, 0.8498, 0.5527], ["O", 0.9269, 0.4378, 0.636], ["O", 0.6976, 0.5738, 0.6486], ["O", 0.497, 0.6878, 0.7905], ["O", 0.8722, 0.1976, 0.6639], ["O", 0.8824, 0.8258, 0.8785], ["Hf", 0.7215, 0.3258, 0.7738], ["O", 0.6547, 0.8944, 0.8476], ["Hf", 0.4861, 0.5501, 0.835], ["O", 0.5854, 0.6392, 0.5814], ["Hf", 0.1522, 0.7155, 0.7381], ["N", 0.5985, 0.6537, 0.4815], ["O", 0.2207, 0.0599, 0.5514], ["O", 0.8666, 0.9707, 0.6989], ["O", 0.9037, 0.3392, 0.4856], ["N", 0.9899, 0.8278, 0.7814], ["Hf", 0.7711, 0.4788, 0.8729], ["Ga", 0.6271, 0.2215, 0.566], ["Ga", 0.8994, 0.2905, 0.6101], ["O", 0.3991, 0.4149, 0.6692], ["O", 0.7044, 0.1349, 0.7885], ["O", 0.8273, 0.8841, 0.4864], ["O", 0.1125, 0.3864, 0.8254], ["O", 0.8295, 0.4337, 0.7331], ["N", 0.6447, 0.8631, 0.6539], ["N", 0.6592, 0.1299, 0.8813], ["Hf", 0.031, 0.5874, 0.9424], ["O", 0.5637, 0.3285, 0.6107], ["O", 0.9011, 0.3076, 0.7998], ["Hf", 0.7756, 0.0341, 0.843], ["O", 0.663, 0.362, 0.9148], ["Hf", 0.7267, 0.7438, 0.9161], ["Hf", 0.7808, 0.227, 0.9319], ["Hf", 0.2076, 0.1804, 0.6015], ["O", 0.18, 0.1474, 0.8198], ["O", 0.4463, 0.203, 0.8126], ["O", 0.8823, 0.7332, 0.656]]}, "structure_after_r2scan": {"lattice_angstrom": [[10.9, 0.0, 0.0], [0.0, 10.9, 0.0], [0.0, 0.0, 29.744]], "sites_fractional": [["Ga", 0.9607, 0.9721, 0.4569], ["Ga", 0.2756, 0.2954, 0.4557], ["Ga", 0.0002, 0.4775, 0.4585], ["Ga", 0.2135, 0.6955, 0.4659], ["Ga", 0.5255, 0.0262, 0.4687], ["Ga", 0.7575, 0.2425, 0.4624], ["Ga", 0.5082, 0.5214, 0.4535], ["Ga", 0.7346, 0.7461, 0.4558], ["P", 0.1271, 0.3755, 0.4068], ["P", 0.3803, 0.1314, 0.4207], ["P", 0.1198, 0.8658, 0.4172], ["P", 0.3649, 0.6293, 0.4108], ["P", 0.6311, 0.3743, 0.4166], ["P", 0.8706, 0.1229, 0.4104], ["P", 0.62, 0.8876, 0.4132], ["P", 0.8754, 0.6201, 0.4161], ["Ga", 0.999, 0.2464, 0.3653], ["Ga", 0.2473, 0.9982, 0.3708], ["Ga", 0.9985, 0.7477, 0.3678], ["Ga", 0.2509, 0.503, 0.3638], ["Ga", 0.5029, 0.2508, 0.3691], ["Ga", 0.747, 0.9996, 0.3652], ["Ga", 0.497, 0.7556, 0.3678], ["Ga", 0.751, 0.4994, 0.368], ["P", 0.125, 0.125, 0.3207], ["P", 0.375, 0.375, 0.3207], ["P", 0.125, 0.625, 0.3207], ["P", 0.375, 0.875, 0.3207], ["P", 0.625, 0.125, 0.3207], ["P", 0.875, 0.375, 0.3207], ["P", 0.625, 0.625, 0.3207], ["P", 0.875, 0.875, 0.3207], ["Ga", 0.0, 0.0, 0.2748], ["Ga", 0.25, 0.25, 0.2748], ["Ga", 0.0, 0.5, 0.2748], ["Ga", 0.25, 0.75, 0.2748], ["Ga", 0.5, 0.0, 0.2748], ["Ga", 0.75, 0.25, 0.2748], ["Ga", 0.5, 0.5, 0.2748], ["Ga", 0.75, 0.75, 0.2748], ["P", 0.125, 0.375, 0.229], ["P", 0.375, 0.125, 0.229], ["P", 0.125, 0.875, 0.229], ["P", 0.375, 0.625, 0.229], ["P", 0.625, 0.375, 0.229], ["P", 0.875, 0.125, 0.229], ["P", 0.625, 0.875, 0.229], ["P", 0.875, 0.625, 0.229], ["Ga", 0.0, 0.25, 0.1832], ["Ga", 0.25, 0.0, 0.1832], ["Ga", 0.0, 0.75, 0.1832], ["Ga", 0.25, 0.5, 0.1832], ["Ga", 0.5, 0.25, 0.1832], ["Ga", 0.75, 0.0, 0.1832], ["Ga", 0.5, 0.75, 0.1832], ["Ga", 0.75, 0.5, 0.1832], ["P", 0.125, 0.125, 0.1374], ["P", 0.375, 0.375, 0.1374], ["P", 0.125, 0.625, 0.1374], ["P", 0.375, 0.875, 0.1374], ["P", 0.625, 0.125, 0.1374], ["P", 0.875, 0.375, 0.1374], ["P", 0.625, 0.625, 0.1374], ["P", 0.875, 0.875, 0.1374], ["Ga", 0.0024, 0.0017, 0.0928], ["Ga", 0.2542, 0.2419, 0.0903], ["Ga", 0.0006, 0.503, 0.0921], ["Ga", 0.2558, 0.7403, 0.0902], ["Ga", 0.5022, 0.9955, 0.092], ["Ga", 0.7498, 0.2528, 0.0899], ["Ga", 0.5043, 0.4977, 0.0889], ["Ga", 0.751, 0.7486, 0.091], ["P", 0.1268, 0.3769, 0.0492], ["P", 0.377, 0.1056, 0.0416], ["P", 0.1382, 0.8796, 0.0483], ["P", 0.3783, 0.6141, 0.0394], ["P", 0.6362, 0.3866, 0.0386], ["P", 0.8667, 0.1131, 0.049], ["P", 0.6208, 0.869, 0.0463], ["P", 0.8818, 0.6278, 0.0418], ["Ga", 0.9922, 0.2485, 0.0112], ["Ga", 0.2765, 0.9409, 0.9914], ["Ga", 0.9874, 0.792, 0.0051], ["Ga", 0.2785, 0.4514, 0.999], ["Ga", 0.517, 0.233, 0.0036], ["Ga", 0.7443, 0.9833, 0.9978], ["Ga", 0.5023, 0.7522, 0.9948], ["Ga", 0.7463, 0.5377, 0.9868], ["O", 0.4162, 0.4091, 0.8849], ["O", 0.2884, 0.3449, 0.5855], ["N", 0.3551, 0.1622, 0.7288], ["O", 0.8895, 0.6981, 0.5664], ["O", 0.1099, 0.3301, 0.7411], ["O", 0.3376, 0.6704, 0.5202], ["Hf", 0.0619, 0.6785, 0.5541], ["O", 0.3813, 0.4184, 0.4851], ["N", 0.1203, 0.0569, 0.6508], ["O", 0.3366, 0.634, 0.8714], ["Hf", 0.4677, 0.2366, 0.6722], ["N", 0.2244, 0.6162, 0.6829], ["N", 0.6537, 0.133, 0.504], ["O", 0.865, 0.9561, 0.6019], ["O", 0.3856, 0.8743, 0.6787], ["O", 0.6324, 0.6629, 0.9676], ["O", 0.1357, 0.8108, 0.5106], ["Hf", 0.5287, 0.9889, 0.9058], ["O", 0.1558, 0.2941, 0.6566], ["Hf", 0.2619, 0.0129, 0.6996], ["N", 0.395, 0.8506, 0.9569], ["N", 0.4171, 0.8936, 0.8615], ["O", 0.1361, 0.5344, 0.5862], ["O", 0.7991, 0.2285, 0.5685], ["Hf", 0.0156, 0.2289, 0.8489], ["O", 0.6516, 0.1345, 0.9743], ["N", 0.631, 0.4041, 0.8244], ["Hf", 0.531, 0.2689, 0.8698], ["O", 0.5852, 0.2853, 0.7314], ["Hf", 0.001, 0.7094, 0.8356], ["O", 0.0394, 0.2384, 0.5785], ["Hf", 0.0434, 0.1964, 0.6952], ["O", 0.5375, 0.9195, 0.7599], ["N", 0.8857, 0.9038, 0.9724], ["Hf", 0.5347, 0.1085, 0.7568], ["Hf", 0.319, 0.7248, 0.6396], ["O", 0.2414, 0.8769, 0.7565], ["N", 0.3673, 0.1077, 0.637], ["O", 0.8875, 0.558, 0.8241], ["O", 0.4271, 0.1453, 0.9128], ["Hf", 0.7837, 0.9986, 0.5395], ["O", 0.0836, 0.5833, 0.88], ["O", 0.1727, 0.3025, 0.5067], ["O", 0.9083, 0.09, 0.9002], ["O", 0.7306, 0.718, 0.7315], ["O", 0.6372, 0.0598, 0.5934], ["Hf", 0.2591, 0.4715, 0.5347], ["O", 0.0762, 0.8304, 0.6935], ["Hf", 0.5717, 0.78, 0.71], ["Hf", 0.4982, 0.972, 0.6291], ["Hf", 0.8605, 0.5437, 0.679], ["N", 0.1624, 0.8036, 0.5996], ["O", 0.3621, 0.5692, 0.603], ["Hf", 0.2745, 0.2682, 0.7833], ["O", 0.1699, 0.2814, 0.8944], ["N", 0.0805, 0.7546, 0.9486], ["Hf", 0.2336, 0.4614, 0.8727], ["N", 0.5872, 0.0859, 0.6845], ["Hf", 0.7526, 0.0384, 0.6565], ["O", 0.1961, 0.4888, 0.9455], ["Hf", 0.5179, 0.7415, 0.5294], ["Hf", 0.0283, 0.8969, 0.6347], ["Hf", 0.5303, 0.5117, 0.6284], ["Hf", 0.8926, 0.8006, 0.7233], ["Hf", 0.2912, 0.804, 0.8972], ["O", 0.6536, 0.8942, 0.9398], ["O", 0.8876, 0.3289, 0.8838], ["Ga", 0.014, 0.2327, 0.5172], ["O", 0.3397, 0.4339, 0.8065], ["Hf", 0.005, 0.9228, 0.9216], ["O", 0.8764, 0.3231, 0.9748], ["Hf", 0.739, 0.7349, 0.6053], ["Hf", 0.2308, 0.4586, 0.6422], ["Hf", 0.1129, 0.9693, 0.7971], ["Hf", 0.0001, 0.4585, 0.7752], ["Hf", 0.2521, 0.1865, 0.9409], ["O", 0.6348, 0.622, 0.8718], ["N", 0.8361, 0.5807, 0.9291], ["O", 0.1105, 0.0724, 0.7384], ["O", 0.1312, 0.8533, 0.858], ["Hf", 0.272, 0.8889, 0.5444], ["O", 0.9517, 0.0721, 0.5104], ["O", 0.1109, 0.1703, 0.9789], ["O", 0.1229, 0.6076, 0.7932], ["N", 0.1145, 0.566, 0.4959], ["O", 0.9572, 0.0625, 0.8193], ["O", 0.4142, 0.8403, 0.5896], ["Ga", 0.517, 0.8349, 0.8154], ["O", 0.4859, 0.6543, 0.6725], ["O", 0.4367, 0.9118, 0.5053], ["O", 0.1997, 0.9893, 0.9329], ["O", 0.9841, 0.6122, 0.7259], ["O", 0.362, 0.3107, 0.9774], ["O", 0.6727, 0.8456, 0.5517], ["O", 0.9387, 0.4319, 0.6389], ["O", 0.7048, 0.5648, 0.6456], ["O", 0.4991, 0.6823, 0.7891], ["O", 0.8765, 0.1927, 0.663], ["O", 0.8874, 0.821, 0.8781], ["Hf", 0.7247, 0.3203, 0.773], ["O", 0.6654, 0.8786, 0.8473], ["Hf", 0.4863, 0.5449, 0.834], ["O", 0.5877, 0.6355, 0.5801], ["Hf", 0.1567, 0.7096, 0.7373], ["N", 0.6023, 0.6507, 0.4805], ["O", 0.227, 0.0577, 0.55], ["O", 0.8691, 0.9677, 0.6999], ["O", 0.9071, 0.3372, 0.4851], ["N", 0.9929, 0.8228, 0.7808], ["Hf", 0.77, 0.4733, 0.8724], ["Ga", 0.6319, 0.2178, 0.5652], ["Ga", 0.9033, 0.2886, 0.6102], ["O", 0.4028, 0.412, 0.6683], ["O", 0.7074, 0.1287, 0.7878], ["O", 0.8302, 0.8827, 0.4855], ["O", 0.1136, 0.3807, 0.8248], ["O", 0.8297, 0.432, 0.7329], ["N", 0.6505, 0.8581, 0.6533], ["N", 0.6593, 0.1204, 0.8797], ["Hf", 0.0317, 0.582, 0.9426], ["O", 0.5653, 0.3226, 0.6097], ["O", 0.9041, 0.3008, 0.7979], ["Hf", 0.778, 0.0256, 0.8422], ["O", 0.6632, 0.355, 0.9136], ["Hf", 0.7263, 0.7429, 0.9118], ["Hf", 0.7831, 0.2212, 0.9311], ["Hf", 0.2124, 0.176, 0.6006], ["O", 0.1825, 0.1422, 0.8197], ["O", 0.4482, 0.1977, 0.8116], ["O", 0.886, 0.7293, 0.655]]}, "definitions": "The barrier for holes is the channel's valence edge less the insulator's, and that for electrons is the insulator's conduction edge less the channel's. By our own rule, the glass's valence edge passes over one filled level for every 20 anions, which in oxides usually puts it 0.2 to 0.7 eV under the highest, and with nitrogen can put it further. Its conduction edge passes over up to as many empty levels that are spread over fewer than ten atoms.", "run_times": ["r²SCAN and HSE06 on the channel's crystal in our DFT code (8 atoms): 15 s on 16 vCPUs (AMD EPYC).", "melt, quench and vibrations of the glass with PET-MAD, 6 runs (108 atoms): 1,229 to 2,431 s each on 4 vCPUs (AMD EPYC, Intel Xeon).", "r²SCAN relaxation of the glass in our DFT code, 6 runs (108 atoms): 190 to 1,023 s each on 16 vCPUs (AMD EPYC, Intel Xeon).", "levels of the glass in our DFT code, once with HSE06 and twice with dielectric-dependent PBE0, 6 runs (108 atoms): 527 to 1,532 s each on 16 vCPUs (AMD EPYC, Intel Xeon).", "melt and quench of the insulator on the channel with PET-MAD, 10 runs (218 atoms): 523 to 1,389 s each on 16 vCPUs (AMD EPYC, Intel Xeon).", "r²SCAN relaxation of the stack in our DFT code, 10 runs (218 atoms): 159 to 808 s each on 16 vCPUs (Intel Xeon)."]}